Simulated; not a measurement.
{"molecule": "WF2", "what": "How tungsten difluoride ionises, takes up an electron and breaks into ions, in the gas", "formula": "F2W", "about": "Each species is calculated as one molecule in vacuum, in its lowest form found. Molecules are chosen to fill series, and some have never been made.", "series": ["The ions of MF2, in the gas", "The ions of WFX, in the gas", "The ions of WX2, in the gas", "The ions of WOₙF2, in the gas", "The ions of WHₙF2, in the gas", "The ions of WH₂₋ₙFₙ, in the gas", "The ions of WFₙ, in the gas", "The ions of WF2Clₙ, in the gas", "The ions of WF₂₋ₙClₙ, in the gas", "The ions of WF₂₋ₙ(NH2)ₙ, in the gas", "The ions of WF₂₋ₙ(OH)ₙ, in the gas", "Ions by the loss of F from MF2, in the gas", "Ions by the loss of F from WFX, in the gas", "Ions by the loss of X from WFX, in the gas", "Ions by the loss of X from WX2, in the gas", "Ions by the loss of F from WOₙF2, in the gas", "Ions by the loss of F from WHₙF2, in the gas", "Ions by the loss of F from WFₙ, in the gas", "Ions by the loss of F from WF2Clₙ, in the gas"], "method": {"program": "PySCF 2.15.1, with density fitting. Our own code converges most of its orbitals, by direct minimisation, moves the atoms, and does some of its sums in a faster order.", "structures": "Relaxed in ωB97X-D3(BJ) and def2-TZVP (def2-SVP on C and H past 12 atoms), with core potentials beyond Kr, and with diffuse s and p functions for an anion. Differences of its forces gave the harmonic vibrations. Hirshfeld's charges and spins rest on spherical, spin-restricted Hartree–Fock atoms in their ground configurations, with fractional fillings.", "search": "A neutral's shapes, conformers and spins were searched with the learned potential OrbMol-v2, and then with DFT. Each ion was relaxed in its likely spins, first in def2-SVP, from the neutral's structure, from forms that the potential proposed and, with up to 8 atoms, from stretched and bent ones. It's the lowest form that any start reached, even if its bonds changed. Other isomers weren't searched for, and may lie lower.", "energies": "Differences of single points on those structures, with all electrons and scalar relativity (X2C), in x2c-TZVPPall with diffuse s, p and d functions (on H, x2c-TZVPall with a diffuse s). Each electronic state is the lowest found in ωB97X-D3(BJ), and the other methods start from it. Open shells are unrestricted, and so is a singlet where that was found to lower it. The main method is ωB97M-V, whose VV10 term is added after convergence, and B2GP-PLYP is a double hybrid. Each species has the spin that is lowest in ωB97M-V, unless all three other functionals put another lower. PBE0, and r²SCAN more so, tend to spread a hole or an extra electron too widely, which makes such ions too stable. An anion counts only if it holds its electron, in ωB97M-V and at its own structure, since the energy of one that doesn't depends on the basis.", "CCSD(T)": "On BHandHLYP's determinant of the same state, in x2c-QZVPPall with diffuse s to f functions (on H, x2c-TZVPPall with diffuse s and p). The empty orbitals are cut to the natural ones with fillings over about 10⁻⁴, and MP2 adds the rest. The valence is correlated, with the outer core of groups 1 to 12 and the filled d shell of groups 13 and 14. It isn't extrapolated to a complete basis.", "shared_terms": "Every method's value includes the same spin–orbit shift, from two-component X2C with Boettger's screening, in a split-valence basis, with 30% exact and 70% non-collinear Slater exchange, whose spin part is scaled where a transition metal's spin would otherwise change. In tests that scaling itself lowered a state by up to 0.14 eV (2% of an ionisation energy), and which states had it isn't recorded. The shift can also miss much of a degenerate level's lowering, which matters most in small radicals of heavy metals. Adiabatic values and thresholds are for 0 K, with the same unscaled zero-point energies. Vertical ones have none. An affinity is positive where the anion lies below the neutral.", "neutrals_whose_search_was_refined_in_PBE0-D3(BJ)_in_dft": ["WF2", "WF"]}, "checks_against_measurements": ["On 24 measured vertical ionisation energies of transition metals' compounds (d⁰ and d¹⁰ halides and oxides, metallocenes and two carbonyls), ωB97M-V is off by a mean of 0.22 eV (2.3%), which passes the limit of 5% that was set beforehand, as do its trends. It had no case like this one, so this counts as unchecked.", "On 23 measured adiabatic ionisation energies of transition metals' compounds (small oxides, carbonyls, Cp compounds and three monofluorides), ωB97M-V is off by a mean of 0.22 eV (2.9%), which passes the limit of 5% that was set beforehand, as do its trends. It had no case like this one, so this counts as unchecked.", "On 36 measured adiabatic electron affinities of transition metals' compounds (mostly oxides and carbonyls, with only two halides), ωB97M-V is off by a mean of 0.20 eV (9.8%), which passes the limit of 12% that was set beforehand, as do its trends. It had no case like this one, so this counts as unchecked.", "On 14 measured vertical detachment energies (two thirds of them of metal halides' closed-shell anions), ωB97M-V is off by a mean of 0.13 eV (2.7%), but that is too few to judge. It gave no value for 1 more. Its mean signed error is -2.0%, and its largest is 0.22 eV. Its differences between related molecules are 17% off, and 5 of the 5 that are clearly not zero have the right sign. The other methods' mean errors are PBE0-D3(BJ) 11.1% on 14, r²SCAN-D4 15.0% on 14, B2GP-PLYP-D3(BJ) 5.4% on 14, CCSD(T) 1.2% on 14.", "On 16 measured thresholds of dissociative ionisation (of halomethanes, three hydrides and three carbonyls), ωB97M-V is off by a mean of 0.25 eV (2.1%), which passes the limit of 3% that was set beforehand, as do its trends. It had no case like this one, so this counts as unchecked.", "Vertical affinities and the other thresholds have no check of their own."], "check_of_the_search": "120 of these molecules, of up to 25 atoms, were drawn at random and calculated again from other starts, with twice the search. Of 63 main-group ones, 59 kept their ionisation energies and adiabatic affinity within 0.05 eV (about 0.5% of an ionisation energy), and in 1 a value changed by over 0.2 eV or only one search found the ion. Of 57 with a transition metal, 54 kept their ionisation energies and adiabatic affinity within 0.05 eV (about 0.5% of an ionisation energy), and in none a value changed by over 0.2 eV or only one search found the ion.", "check_in_a_second_code": "Psi4 1.11 repeated ωB97M-V's single points for 56 small molecules drawn at random, from its own first guess and with no search for the electronic state. Of 99 adiabatic ionisation energies and affinities, 88 agree within 0.02 eV (about 0.2% of an ionisation energy, or 1% of an affinity), and 9 differ by over 0.1 eV. In 8 of those Psi4's total energies are the higher, as they would be if it stopped in a higher state. The median difference is 0.3 meV. ", "doubts": ["Some of these results are doubtful; see the notes after them."], "ionisation": {"vertical_ionisation_energy": {"eV": {"ωB97M-V": 8.87, "PBE0-D3(BJ)": 8.48, "r²SCAN-D4": 8.24, "B2GP-PLYP-D3(BJ)": 8.66, "CCSD(T)": 8.62}, "agreement": "They agree on its sign, and span 0.63 eV (7% of ωB97M-V's).", "of_which_eV": {"spin–orbit": 0.25}}, "adiabatic_ionisation_energy": {"eV": {"ωB97M-V": 8.76, "PBE0-D3(BJ)": 8.36, "r²SCAN-D4": 8.12, "B2GP-PLYP-D3(BJ)": 8.57, "CCSD(T)": 8.54}, "agreement": "They agree on its sign, and span 0.64 eV (7% of ωB97M-V's).", "of_which_eV": {"zero-point": 0.01, "spin–orbit": 0.24}}, "the_ion's_relaxation_from_the_neutral's_structure_in_ωB97M-V_eV": -0.1, "the_orbital_that_is_emptied_in_ωB97M-V": {"percent_on": {"W 6s": 68, "W 5d": 31}, "rms_radius_Å": 1.6, "without_that_electron_it_is_a": "quartet"}}, "attachment": {"vertical_electron_affinity": {"eV": {"ωB97M-V": 0.9, "PBE0-D3(BJ)": 1.08, "r²SCAN-D4": 1.29, "B2GP-PLYP-D3(BJ)": 1.0, "CCSD(T)": 1.14}, "agreement": "They agree on its sign, and span 0.39 eV (43% of ωB97M-V's).", "of_which_eV": {"spin–orbit": 0.04}}, "adiabatic_electron_affinity": {"eV": {"ωB97M-V": 0.95, "PBE0-D3(BJ)": 1.06, "r²SCAN-D4": 1.07, "B2GP-PLYP-D3(BJ)": 0.96, "CCSD(T)": 1.07}, "agreement": "They agree on its sign, and span 0.12 eV (13% of ωB97M-V's).", "of_which_eV": {"zero-point": 0.02, "spin–orbit": -0.23}}, "anion's_vertical_detachment_energy": {"eV": {"ωB97M-V": 1.34, "PBE0-D3(BJ)": 1.51, "r²SCAN-D4": 1.5, "B2GP-PLYP-D3(BJ)": 1.38, "CCSD(T)": 1.45}, "agreement": "They agree on its sign, and span 0.17 eV (13% of ωB97M-V's).", "of_which_eV": {"spin–orbit": -0.29}}, "the_ion's_relaxation_from_the_neutral's_structure_in_ωB97M-V_eV": -0.3, "the_extra_electron's_orbital_in_the_relaxed_anion_in_ωB97M-V": {"percent_on": {"W 5d": 83, "F 2p": 14}, "rms_radius_Å": 1.3, "without_that_electron_it_is_a": "triplet"}}, "breaking": {"a_threshold_is": "The least energy that an electron has to bring, for two parts at rest in their lowest forms. An ion can appear later than that, since no barrier or rate of breaking is calculated, and attachment happens only at the molecule's resonances, which aren't calculated either. A negative threshold means that the step gives out energy. To break a bond into neutrals or an ion pair, an electron usually has to excite the molecule first, which can take several eV more than the energy given. Only the breaks that are listed were calculated, and another, such as one within a ligand or the loss of H2 or HX, may need less.", "breaks": [{"parts": [{"species": "WF", "name": "tungsten monofluoride", "spins": {"WF": "sextet", "WF⁺": "quintet", "WF⁻": "quintet"}, "in_ωB97M-V_eV": {"adiabatic ionisation energy": 7.97, "adiabatic electron affinity": 1.36}}, {"species": "F", "name": "fluorine atom", "spins": {"F": "doublet", "F⁺": "triplet", "F⁻": "singlet"}, "in_ωB97M-V_eV": {"adiabatic ionisation energy": 17.43, "adiabatic electron affinity": 3.34}}], "thresholds": [{"bond dissociation energy at 0 K": "WF2 → WF + F", "eV": {"ωB97M-V": 6.61, "PBE0-D3(BJ)": 6.02, "r²SCAN-D4": 6.02, "B2GP-PLYP-D3(BJ)": 6.54, "CCSD(T)": 6.39}, "agreement": "They agree on its sign, and span 0.59 eV (9% of ωB97M-V's).", "of_which_eV": {"zero-point": -0.06, "spin–orbit": 0.29}}, {"dissociative ionisation": "e⁻ + WF2 → WF⁺ + F + 2 e⁻", "eV": {"ωB97M-V": 14.58, "PBE0-D3(BJ)": 14.1, "r²SCAN-D4": 14.12, "B2GP-PLYP-D3(BJ)": 14.47, "CCSD(T)": 14.39}, "agreement": "They agree on its sign, and span 0.48 eV (3% of ωB97M-V's).", "of_which_eV": {"zero-point": -0.05, "spin–orbit": 0.17}, "dissociation_energy_of_WF2⁺_into_these_in_ωB97M-V_eV": 5.82}, {"dissociative ionisation": "e⁻ + WF2 → WF + F⁺ + 2 e⁻", "eV": {"ωB97M-V": 24.04, "PBE0-D3(BJ)": 23.45, "r²SCAN-D4": 23.55, "B2GP-PLYP-D3(BJ)": 23.91, "CCSD(T)": 23.72}, "agreement": "They agree on its sign, and span 0.59 eV (2% of ωB97M-V's).", "of_which_eV": {"zero-point": -0.06, "spin–orbit": 0.29}, "dissociation_energy_of_WF2⁺_into_these_in_ωB97M-V_eV": 15.28}, {"dissociative attachment": "e⁻ + WF2 → WF⁻ + F", "eV": {"ωB97M-V": 5.25, "PBE0-D3(BJ)": 4.98, "r²SCAN-D4": 5.05, "B2GP-PLYP-D3(BJ)": 5.3, "CCSD(T)": 5.05}, "agreement": "They agree on its sign, and span 0.32 eV (6% of ωB97M-V's).", "of_which_eV": {"zero-point": -0.07, "spin–orbit": 0.27}, "dissociation_energy_of_WF2⁻_into_these_in_ωB97M-V_eV": 6.2}, {"dissociative attachment": "e⁻ + WF2 → WF + F⁻", "eV": {"ωB97M-V": 3.27, "PBE0-D3(BJ)": 2.8, "r²SCAN-D4": 2.74, "B2GP-PLYP-D3(BJ)": 3.19, "CCSD(T)": 3.05}, "agreement": "They agree on its sign, and span 0.53 eV (16% of ωB97M-V's).", "of_which_eV": {"zero-point": -0.06, "spin–orbit": 0.3}, "dissociation_energy_of_WF2⁻_into_these_in_ωB97M-V_eV": 4.22}, {"ion pair": "e⁻ + WF2 → WF⁺ + F⁻ + e⁻", "eV": {"ωB97M-V": 11.24, "PBE0-D3(BJ)": 10.88, "r²SCAN-D4": 10.83, "B2GP-PLYP-D3(BJ)": 11.12, "CCSD(T)": 11.05}, "agreement": "They agree on its sign, and span 0.41 eV (4% of ωB97M-V's).", "of_which_eV": {"zero-point": -0.05, "spin–orbit": 0.17}}]}], "notes": ["In ωB97M-V the lowest dissociative ionisation here is e⁻ + WF2 → WF⁺ + F + 2 e⁻, at 14.58 eV. It's the lowest in the other methods too.", "In ωB97M-V the lowest dissociative attachment here is e⁻ + WF2 → WF + F⁻, at 3.27 eV. It's the lowest in the other methods too."]}, "structures": [{"species": "WF2", "spin": "triplet", "⟨S²⟩_in_ωB97M-V": 2.01, "spins_relaxed": ["singlet", "triplet", "quintet"], "electronic_energies_of_other_low_spins_over_this_one_eV": {"singlet": {"ωB97M-V": 0.35, "PBE0-D3(BJ)": 0.24, "r²SCAN-D4": -0.13, "B2GP-PLYP-D3(BJ)": 0.28, "note": "This is a mixture of spins (⟨S²⟩ is 1.00 in ωB97M-V), so the pure singlet's gap may differ much. It's probably about twice as large."}, "quintet": {"ωB97M-V": 0.5, "PBE0-D3(BJ)": 0.05, "r²SCAN-D4": -0.09, "B2GP-PLYP-D3(BJ)": 0.38}}, "in_ωB97X-D3(BJ)": {"parts": [{"part": "W", "count": 1, "Hirshfeld_charge_e": 0.36, "Hirshfeld_spin": 2.02}, {"part": "F", "count": 2, "distances_Å": {"W–F": 1.829}, "Hirshfeld_charge_e": -0.18, "Hirshfeld_spin": -0.01}], "angles_degrees": {"F–W–F": [180]}, "zero_point_energy_eV": 0.1, "harmonic_wavenumbers_cm⁻¹": "76 80 724 735", "atoms_Å": "W 0.000 0.000 0.000; F -1.537 0.384 0.915; F 1.537 -0.384 -0.914"}}, {"species": "WF2⁺", "spin": "quartet", "⟨S²⟩_in_ωB97M-V": 3.76, "spins_relaxed": ["doublet", "quartet"], "starts_relaxed": {"by the learned potential": 32, "by DFT": 12}, "in_ωB97X-D3(BJ)": {"parts": [{"part": "W", "count": 1, "Hirshfeld_charge_e": 1.16, "Hirshfeld_spin": 2.98}, {"part": "F", "count": 2, "distances_Å": {"W–F": 1.792}, "Hirshfeld_charge_e": -0.08, "Hirshfeld_spin": 0.01}], "angles_degrees": {"F–W–F": [155]}, "zero_point_energy_eV": 0.106, "harmonic_wavenumbers_cm⁻¹": "111 797 800", "atoms_Å": "W 0.000 0.000 0.000; F -1.378 0.138 1.139; F 1.557 -0.659 -0.597"}}, {"species": "WF2⁻", "spin": "quartet", "⟨S²⟩_in_ωB97M-V": 3.78, "spins_relaxed": ["doublet", "quartet", "sextet"], "electronic_energies_of_other_low_spins_over_this_one_eV": {"doublet": {"ωB97M-V": 0.25, "PBE0-D3(BJ)": 0.2, "r²SCAN-D4": -0.04, "B2GP-PLYP-D3(BJ)": 0.18, "note": "This is a mixture of spins (⟨S²⟩ is 1.15 in ωB97M-V), so the pure doublet's gap may differ much."}}, "starts_relaxed": {"by the learned potential": 48, "by DFT": 14}, "in_ωB97X-D3(BJ)": {"parts": [{"part": "W", "count": 1, "Hirshfeld_charge_e": -0.3, "Hirshfeld_spin": 2.87}, {"part": "F", "count": 2, "distances_Å": {"W–F": 1.946}, "Hirshfeld_charge_e": -0.35, "Hirshfeld_spin": 0.07}], "angles_degrees": {"F–W–F": [180]}, "zero_point_energy_eV": 0.08, "harmonic_wavenumbers_cm⁻¹": "42 114 546 580", "atoms_Å": "W 0.000 0.000 0.000; F -1.634 0.374 0.988; F 1.631 -0.378 -0.992"}}], "notes_on_the_results": {"doubts": ["The methods disagree on the spin of WF2: the singlet is lower in r²SCAN-D4, by up to 0.13 eV. The relaxed WF2 is taken as the triplet in every method.", "The methods disagree on the spin of WF2: the quintet is lower in r²SCAN-D4, by up to 0.09 eV. The relaxed WF2 is taken as the triplet in every method.", "The methods disagree on the spin of WF2⁻: the doublet is lower in r²SCAN-D4, by up to 0.04 eV. The relaxed WF2⁻ is taken as the quartet in every method.", "In the reference determinant of B2GP-PLYP-D3(BJ), WF2⁻ at the neutral's structure is a mixture of spins (⟨S²⟩ is 1.16, against 0.75 for a pure doublet), which makes B2GP-PLYP-D3(BJ) less sure."]}, "run_times": ["ωB97X-D3(BJ) relaxations of a neutral species, with its vibrations, and its single points in four functionals and with spin–orbit coupling, and its ions at that structure, its Hartree–Fock orbitals and its dipole in small fields, in PySCF, 3 runs (1 to 3 atoms): 14 to 513 s each on 4 vCPUs (AMD EPYC).", "CCSD(T) in a quadruple-zeta basis, in PySCF, 9 runs (2 to 3 atoms): 55 to 283 s each on 8 vCPUs (AMD EPYC, Intel Xeon).", "search over the ions' shapes, conformers and spins, with the learned potential OrbMol-v2 (3 atoms): 27 s on 4 vCPUs (AMD EPYC).", "ωB97X-D3(BJ) relaxations of a cation, with its vibrations, and its single points in four functionals and with spin–orbit coupling, in PySCF, 3 runs (1 to 3 atoms): 10 to 260 s each on 4 vCPUs (AMD EPYC).", "ωB97X-D3(BJ) relaxations of an anion, with its vibrations, and its single points in four functionals and with spin–orbit coupling, in PySCF, 3 runs (1 to 3 atoms): 13 to 605 s each on 4 vCPUs (AMD EPYC).", "CCSD(T) in a quadruple-zeta basis, in PySCF, 3 runs (1 atoms): 7 to 8 s each on 4 vCPUs (AMD EPYC)."]}